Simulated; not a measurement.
{"formula": "MgPtAuZn", "space_group": "I-4m2", "property": "plasma frequency and Fermi velocity", "method": {"name": "r²SCAN", "program": "The DFT code and BoltzTraP2 26.3.1", "known_error": "In our tests on 28 metals, its plasma frequencies missed the measured ones by 13% in the median and were mostly too high, most of all in the magnets Fe and FeSn, at 1.7 and 2.6 times the measured."}, "notes": ["BoltzTraP2 interpolated the bands from 301 irreducible k-points. The sums over the Fermi surface are at 300 K, without spin–orbit coupling. The plasma frequency is Drude's, unscreened. All electrons are taken to have one mean free path λ, which isn't calculated. Correlations that make electrons heavier are left out."], "structure": {"cell": {"a": 4.085, "c": 7.424}, "sites": [["Mg", "2a", 0, 0, 0], ["Pt", "2c", 0, 0.5, 0.25], ["Au", "2d", 0, 0.5, 0.75], ["Zn", "2b", 0, 0, 0.5]], "relaxed_in": "r²SCAN", "starting_structure": "a calculated one from the Alexandria database"}, "values": {"plasma_frequency_eV": 7.45, "rms_fermi_velocity_1e5_m_per_s": 9.01, "resistivity_times_mean_free_path_1e-16_ohm_m2": 9.66, "lowest_plasma_frequency_eV": 6.79, "highest_plasma_frequency_eV": 8.61, "resistivity_times_mean_free_path_along_best_axis_1e-16_ohm_m2": 8.2, "resistivity_times_mean_free_path_along_worst_axis_1e-16_ohm_m2": 10.6}, "ground_state": {"method": "r²SCAN", "program": "dft", "energy_above_hull_meV_per_atom": 50, "magnetic_order": "none"}, "notes_on_the_results": {"notes": ["The plasma frequency is 6.79 eV in the ab plane and 8.61 along c, with a root mean square of 7.45. On their own k-mesh, these sums have 0.40 states per eV and atom at the Fermi level.", "The resistivity times λ is 10.6 × 10⁻¹⁶ Ω m² in the ab plane and 8.20 along c, with a harmonic mean of 9.66."]}, "run_times": {"this_property": ["r²SCAN single point with band energies, 3 runs (4 atoms, 800 k-points): from 12 s (bands at 114 k-points) to 19 s (bands at 320 k-points) on 4 vCPUs (AMD EPYC), summing to 49 s.", "BoltzTraP2, band interpolation and Boltzmann transport, 2 runs (4 atoms, 3 bands): 8 s (114 irreducible k-points) and 8 s (301 irreducible k-points) on 4 vCPUs (Intel Xeon).", "Together these used 4.3 vCPU-minutes."]}}